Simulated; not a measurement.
{"formula": "Mg2ZnP2", "space_group": "P3m1", "property": "Pockels effect", "method": {"name": "r²SCAN perturbation theory for χ⁽²⁾, the Raman tensors, the Born charges and the vibrations at Γ, in a clamped cell at 0 K and at low optical frequency", "program": "The DFT code, with our own scripts for combining those by Veithen, Gonze and Ghosez's formula", "known_error": "In our tests on three crystals whose gaps in r²SCAN are under 1.5 eV, CdSe's r was 0.9 times the measured one, GaAs's 1.4 times, and CuCl's had the wrong sign."}, "notes": ["r is in Voigt's notation, with x along a and z along c. Symmetry gives the entries that aren't listed, and all change sign in the inverted crystal.", "Each largest value is over all polarisations of the light and directions of the field. The field's sense, which isn't given, is the one that makes r positive, and its parts' signs follow that.", "A field E changes the refractive index n by −n³rE/2.", "The remaining notes are on the crystal's structure and ground state.", "The gap in r²SCAN is typically 20 to 30% too narrow, by our tests."], "values": {"largest_r_pm_per_V": 1.19, "largest_n3r_pm_per_V": 33.3, "largest_n3r_over_the_permittivity_along_the_field_pm_per_V": 1.48, "of_the_largest_r": {"light_polarised": "at θ = 65° from z and φ = −30° from x", "field": "at θ = 88° from z and φ = −30° from x", "electrons_part_pm_per_V": 0.43, "ions_part_pm_per_V": 0.76, "clamped_permittivity_along_the_field": 22.5, "vibrations_that_give_most": [{"frequency_cm-1": 121, "part_pm_per_V": 0.86, "kinetic_energy": "43% on Mg, 30% on Zn and 27% on P"}, {"frequency_cm-1": 235, "part_pm_per_V": 0.49, "kinetic_energy": "69% on P and 30% on Zn"}, {"frequency_cm-1": 175, "part_pm_per_V": -0.42, "kinetic_energy": "74% on Mg and 23% on P"}]}, "r_pm_per_V": {"r22": -0.95, "r33": -0.6, "r51": -0.54, "r13": 0.08}, "electrons_parts_pm_per_V": {"r22": -0.42, "r33": -1.07, "r51": -0.1, "r13": -0.11}, "ions_parts_pm_per_V": {"r22": -0.53, "r33": 0.47, "r51": -0.43, "r13": 0.19}, "refractive_indices_for_light_polarised": {"across c": 3.024, "along c": 3.097}}, "structure": {"cell": {"a": 4.015, "c": 6.551}, "sites": [["Mg", "1a", 0, 0, 0], ["Mg", "1b", "1/3", "2/3", 0.3596], ["Zn", "1c", "2/3", "1/3", 0.7272], ["P", "1a", 0, 0, 0.6099], ["P", "1c", "2/3", "1/3", 0.1335]], "relaxed_in": "r²SCAN", "starting_structure": "a calculated one from the Materials Project"}, "ground_state": {"method": "r²SCAN", "program": "dft", "energy_above_hull_meV_per_atom": 15, "magnetic_order": "none"}, "notes_on_the_results": {"notes": ["The electrons' response keeps r²SCAN's own gap, which is about 1.6 eV on its k-mesh, though a mesh can miss the band edges. The cell is clamped, as above its acoustic resonances, so the part that a piezoelectric strain adds is left out.", "The product n³r is largest for about the same light and field as r.", "The ratio of n³r to the clamped permittivity along the field is largest for about the same light and field as r."]}, "run_times": {"this_property": ["r²SCAN DFPT Raman tensors and χ⁽²⁾ with their ground state (5 atoms, 144 k-points, 1,352-point k-mesh for the density and further k-points of its own for the field's response): 1.7 min on 16 vCPUs (AMD EPYC).", "r²SCAN DFPT Γ-point phonons, permittivity and Born charges with their ground state (5 atoms, 196 k-points, 600-point k-mesh for the density and further k-points of its own for the field's response): 52 s on 4 vCPUs (AMD EPYC 9R45).", "Together these used 30 vCPU-minutes."]}}